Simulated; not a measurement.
{"formula": "LaInS3", "space_group": "Pnma", "property": "lattice thermal conductivity", "of": {"temperature_K": 300}, "method": {"name": "the phonons' Boltzmann equation with three-phonon, four-phonon and isotope scattering, and wave-like tunnelling between branches, on forces from r²SCAN", "program": "The DFT code, phono3py 4.13 and FourPhonon 1.3, with our own scripts for the force constants", "known_error": "In our test of r²SCAN near 300 K on 44 crystals that are bonded in three dimensions, it lay typically 13% above single crystals' measured values and 50% above polycrystals', and one in ten was off by a factor of 2."}, "notes": ["The crystal is taken as perfectly ordered, and any mixing of its elements on one kind of site, as in a solid solution, would usually lower the conductivity, and greatly if their masses differ widely.", "The conductivity is a mean over directions, for the perfect lattice as it is at 0 K, whether or not that survives to this temperature.", "The force constants were fitted to the forces in 70 randomly displaced supercells, with Born charges found by perturbation theory with r²SCAN.", "The strongest bonds set the cubic forces' share, which says little of a loosely held atom.", "The carriers' medians are weighted by the heat that each mode carries, and that of the free path needn't be the product of the other two. These medians follow whichever modes still carry the heat, so more scattering can raise them.", "Branches are counted from the lowest at each wavevector.", "The phonons' mesh has 273 wavevectors, and a listed mode's share of the heat is that of all its equivalent wavevectors together. The modes nearest Γ also stand for the longer waves that the mesh misses, so their shares, and those of the lowest frequencies, depend on the mesh.", "Tunnelling between branches is in the conductivity, and is left out of the shares of the heat and of the medians.", "Wavevectors q are in the reciprocal axes of the conventional cell.", "The remaining notes are on the crystal's structure and ground state.", "The gap in r²SCAN is typically 20 to 30% too narrow, by our tests."], "values": {"conductivity_W_per_m_K": 1.7, "conductivity_by_axis_W_per_m_K": {"a": 1.5, "b": 2.1, "c": 1.6}, "isotopically_pure_conductivity_W_per_m_K": 1.7, "conductivity_in_100_nm_grains_W_per_m_K": 1.4, "conductivity_by_axis_within_one_100_nm_grain_W_per_m_K": {"a": 1.2, "b": 1.7, "c": 1.3}, "frequency_below_which_heat_is_carried_in_100_nm_grains_cm-1": {"50%": 56, "90%": 160}, "percent_of_heat_by_the_lowest_three_branches_in_100_nm_grains": 44, "lattice_thermal_diffusivity_mm2_per_s": 0.99, "isochoric_heat_capacity_MJ_per_m3_K": 1.74, "heat_carriers": {"median_free_path_nm": 17, "median_speed_km_per_s": 2.4, "median_lifetime_ps": 6.3, "percent_of_heat_capacity_that_carries_half_the_heat": 0.91}, "frequency_below_which_heat_is_carried_cm-1": {"50%": 50, "90%": 138}, "percent_of_heat_by_frequency_cm-1": {"0 to 25": 15, "25 to 50": 32, "50 to 75": 23, "75 to 100": 12, "100 to 125": 5, "125 to 150": 4, "150 to 175": 1, "175 to 200": 2, "200 to 225": 2, "over 225": 3}, "percent_of_heat_by_branch": {"1": 18, "2": 19, "3": 14, "4": 4, "5": 11, "6": 2, "7 to 60": 32}, "modes_that_carry_the_most_heat": [{"branch": 3, "at": "q = (1/7, 0, 0)", "equivalent_wavevectors": 2, "frequency_cm-1": 27, "speed_km_per_s": 4.5, "lifetime_ps": 26, "percent_of_heat": 3.7}, {"branch": 3, "at": "q = (0, 1/13, 0)", "equivalent_wavevectors": 2, "frequency_cm-1": 32, "speed_km_per_s": 4.8, "lifetime_ps": 20, "percent_of_heat": 3.6}, {"branch": 5, "at": "q = (0, 1/13, 1/3)", "equivalent_wavevectors": 4, "frequency_cm-1": 53, "speed_km_per_s": 4.6, "lifetime_ps": 10, "percent_of_heat": 3.5}, {"branch": 5, "at": "q = (1/7, 1/13, 1/3)", "equivalent_wavevectors": 8, "frequency_cm-1": 59, "speed_km_per_s": 4.3, "lifetime_ps": 6.1, "percent_of_heat": 3.0}, {"branch": 5, "at": "q = (1/7, 0, 1/3)", "equivalent_wavevectors": 4, "frequency_cm-1": 50, "speed_km_per_s": 4.2, "lifetime_ps": 9.7, "percent_of_heat": 2.9}, {"branch": 2, "at": "q = (0, 1/13, 0)", "equivalent_wavevectors": 2, "frequency_cm-1": 19, "speed_km_per_s": 2.8, "lifetime_ps": 44, "percent_of_heat": 2.7}, {"branch": 3, "at": "q = (1/7, 1/13, 0)", "equivalent_wavevectors": 4, "frequency_cm-1": 42, "speed_km_per_s": 4.7, "lifetime_ps": 8.9, "percent_of_heat": 2.6}, {"branch": 2, "at": "q = (0, 0, 1/3)", "equivalent_wavevectors": 2, "frequency_cm-1": 23, "speed_km_per_s": 2.7, "lifetime_ps": 26, "percent_of_heat": 2.1}], "heat_capacity_weighted_anharmonic_linewidth_percent_of_frequency": 3.3, "cubic_forces_at_classical_thermal_displacements_percent_of_harmonic": 18, "four_phonon_percent_of_heat_carrying_phonons_scattering": 5, "tunnelling_percent_of_conductivity": 16}, "structure": {"cell": {"a": 8.061, "b": 4.034, "c": 13.656}, "sites": [["La", "4c", 0.0942, 0.25, 0.1692], ["In", "4c", 0.3387, 0.25, 0.9414], ["S", "4c", 0.1824, 0.25, 0.783], ["S", "4c", 0.3491, 0.25, 0.5118], ["S", "4c", 0.4756, 0.25, 0.1151]], "relaxed_in": "r²SCAN", "starting_structure": "a calculated one from the Open Quantum Materials Database"}, "ground_state": {"method": "r²SCAN", "program": "dft", "energy_above_hull_meV_per_atom": 20, "magnetic_order": "none"}, "notes_on_the_results": {"notes": ["The conductivity would be 5% higher without four-phonon scattering, and unchanged in the relaxation-time approximation.", "Our own correction for the longest sound waves, which phono3py's mesh samples poorly, gives 13% of the conductivity.", "The grains' walls are taken to scatter every phonon. The conductivity in grains includes 0.27 W/(m K) of tunnelling, which was calculated again with the walls' scattering added to the modes' widths. The values by axis within one grain include tunnelling.", "Tunnelling isn't calculated again for the mean values without four-phonon scattering and with one isotope of each element, but is held at 0.27 W/(m K).", "By the fitted force constants, the lowest optical mode at Γ is 55 cm⁻¹, with 69% of its kinetic energy on La, 20% on In and 12% on S; and the lowest mode of the waves that double the cell, at q = (0, 0, 1/2), is 31 cm⁻¹, moving the atoms mostly along a, with 44% of its kinetic energy on La, 31% on In and 25% on S. Under 40 cm⁻¹ the fit can be off by tens of cm⁻¹, and can hide a weak instability. A mode can be low because its atoms are heavy, so these shares needn't show which atom is held most loosely.", "A separate calculation of its harmonic spectrum, by frozen waves, found no imaginary mode at its own wavevectors."]}, "run_times": {"this_property": ["Drawing of randomly displaced supercells: 1 s on 4 vCPUs (AMD EPYC).", "r²SCAN single point, 74 runs: from 13 s (60 atoms, 8 k-points) to 71 s (100 atoms, 12 k-points) on 16 vCPUs (AMD EPYC), summing to 27 min.", "r²SCAN DFPT permittivity and Born charges with their ground state (20 atoms, 36 k-points, further k-points of its own for the field's response): 46 s on 16 vCPUs (AMD EPYC).", "phono3py and FourPhonon, phonon Boltzmann transport with three-phonon scattering and randomly sampled four-phonon processes, after a fit of force constants to given forces (20 atoms, 273 three-phonon q-points): 5.7 min on 16 vCPUs (AMD EPYC).", "Together these used 9.0 vCPU-hours."]}}